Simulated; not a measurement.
{"formula": "PtAs2", "space_group": "Pa-3", "property": "Raman spectrum", "method": {"name": "harmonic modes at Γ, from force constants, Born charges and Raman tensors by perturbation theory in r²SCAN, with Placzek's formula for a powder's areas at 532 nm and 300 K, off resonance", "program": "The DFT code, with our own scripts for the modes, their symmetries and their areas", "known_error": "In our tests on 40 insulators, half of 110 measured Raman lines were met within 1.4%, and nine in ten within 7%; the line of largest area was the one that is measured strongest in 8 of 10 crystals (whose spectra we took from memory), and no efficiency was set against a measured one."}, "notes": ["Strongest means of largest area. Widths aren't calculated, and a narrow line may stand taller.", "Only a few kinds of bond are examined in naming a mode's motion, so it may also stretch others.", "The values leave out spin–orbit coupling."], "caution": "Some of these results are doubtful; see the notes after them.", "values": {"lines_allowed_by_symmetry": 5, "strongest_line_cm-1": 206, "strongest_line_percent_of_area": 83, "strongest_line_efficiency_1e-9_per_cm_per_sr": 13000, "total_efficiency_1e-9_per_cm_per_sr": 16000, "lines": [{"frequency_cm-1": 206, "symmetry": "Eg", "area_percent_of_strongest": 100, "kinetic_energy_and_motion": "As 100%; stretches Pt–As"}, {"frequency_cm-1": 216, "symmetry": "Tg", "area_percent_of_strongest": "<1", "kinetic_energy_and_motion": "As 100%; stretches Pt–As"}, {"frequency_cm-1": 255, "symmetry": "Tg", "area_percent_of_strongest": "<1", "kinetic_energy_and_motion": "As 100%; stretches Pt–As"}, {"frequency_cm-1": 272, "symmetry": "Ag", "area_percent_of_strongest": 2, "kinetic_energy_and_motion": "As 100%; stretches As–As"}, {"frequency_cm-1": 288, "symmetry": "Tg", "area_percent_of_strongest": 18, "kinetic_energy_and_motion": "As 100%; stretches As–As"}], "optical_modes_by_where_symmetry_allows_them": {"Raman": "Ag + Eg + 3Tg", "infrared": "5Tu", "neither Raman nor infrared": "2Au + 2Eu"}, "mean_electronic_permittivity": 23.55}, "structure": {"cell": {"a": 6.009}, "sites": [["Pt", "4a", 0, 0, 0], ["As", "8c", 0.384, 0.384, 0.384]], "relaxed_in": "r²SCAN", "starting_structure": "a measured one from the Crystallography Open Database"}, "ground_state": {"method": "r²SCAN", "program": "dft", "energy_above_hull_meV_per_atom": 0, "magnetic_order": "none"}, "notes_on_the_results": {"notes": ["With a least direct gap of only 1.12 eV in r²SCAN, the Raman strengths are rough, and in our test a gap of 1.2 eV gave ZnO the wrong strongest line. They grow fast as a gap narrows, so any error in the gap shows in them, and a laser of 2.33 eV that is near the real gap, or above it, gives other strengths, by resonance.", "A separate calculation of its harmonic spectrum, by frozen waves, found no imaginary mode at its own wavevectors.", "The remaining notes are on the crystal's structure and ground state.", "In r²SCAN, a gap as narrow as this crystal's is often half the real one, or less."]}, "run_times": {"this_property": ["r²SCAN DFPT Γ-point phonons, permittivity and Born charges with their ground state (12 atoms, 5×5×5 k-mesh, further k-points of its own for the field's response): 61 s on 16 vCPUs (Intel Xeon).", "r²SCAN DFPT Raman tensors and χ⁽²⁾ with their ground state (12 atoms, 4×4×4 k-mesh, 8×8×8 k-mesh for the density and further k-points of its own for the field's response): 7.8 min on 16 vCPUs (AMD EPYC).", "Together these used 2.4 vCPU-hours."]}}